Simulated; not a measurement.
{"formula": "C13H14ClN3O3", "space_group": "P-1", "property": "relaxed structure and formation energy", "method": {"name": "r²SCAN+rVV10", "program": "dft", "known_error": "On molecular and organic crystals with hydrogen in our tests, none with a Hubbard U, it put 14 formation energies 0.1 eV per atom below their measured enthalpies, and made volumes 5% too small, on average. Its competing phases and elements may have used any of our builds. Put on one zero, their energies agreed within 0.13 meV per atom in nine of ten, but about one magnetic run in fifty ended in another state."}, "notes": ["The hull is built from a list of measured and predicted phases of these elements, in the same method. Most of those were relaxed by a learned potential and then loosely by DFT, which in a few left the potential's cell as it was.", "The formation energy leaves out zero-point energy, which matters with so much hydrogen, and in our tests those of compounds rich in N–H bonds lay 0.06 to 0.19 eV per atom below their measured enthalpies.", "The cohesive energy is relative to free atoms, and not to free molecules.", "An organic compound can lie far above the hull and still keep, since its bonds change only over high barriers.", "The groups are judged by their atoms' distances, and leave out bonds to metals.", "A label such as C1 counts that element's sites, in the structure's order.", "The formation energy is relative to graphite, H₂ molecules, O₂ molecules, N₂ molecules and Cl₂ molecules.", "Our list of phases has no other structure of this formula, so none was compared.", "In a crystal of molecules, the gap in r²SCAN+rVV10 was typically 35 to 45% narrower than by G₀W₀ in our tests."], "values": {"formation_energy_eV_per_atom": -0.226, "energy_above_hull_meV_per_atom": 251, "cohesive_energy_eV_per_atom": 4.85, "band_gap_eV": 2.69, "gap_is_direct": false, "least_direct_gap_eV": 2.72, "density_g_per_cm3": 1.58, "volume_Å3_per_atom": 9.14, "magnetic_order": "none", "covalent_groups_of_non_metals_per_formula_unit": {"C13H10ClN3O": 1, "H2O": 2}, "dimensions_of_bonding": 0, "is_polar": false, "nearest_neighbours_Å": {"H–O": 0.97, "H–N": 1.03, "C–H": 1.08, "C–O": 1.23, "C–N": 1.29, "C–C": 1.38, "C–Cl": 1.74}, "neighbours": {"C1 and C12": "3 C at 1.40 to 1.49 Å", "C2, C5, C6, C7, C8 and C11": "1 H at 1.08 Å and 2 C at 1.38 to 1.40 Å (C–C–C 119 to 121°)", "C3": "1 O at 1.23 Å, 1 N at 1.36 Å and 1 C at 1.49 Å", "C4, C9 and C13": "1 H at 1.08 to 1.09 Å, 1 N at 1.29 to 1.34 Å and 1 C at 1.39 to 1.45 Å (N–C–C 120 to 123°)", "C10": "2 C at 1.39 and 1.40 Å (122° apart) and 1 Cl at 1.74 Å", "H1, H2, H3, H5, H6, H8, H10, H12 and H14": "1 C at 1.08 to 1.09 Å", "H4": "1 O at 0.97 Å, facing 1 O at 1.99 Å (O–H···O 148°)", "H7": "1 N at 1.03 Å, facing 1 O at 1.83 Å (N–H···O 167°)", "H9": "1 O at 0.99 Å, facing 1 O at 1.69 Å (O–H···O 166°)", "H11": "1 O at 0.97 Å, facing 1 O at 2.18 Å (O–H···O 141°)", "H13": "1 O at 0.99 Å, facing 1 N at 1.83 Å (O–H···N 174°)", "O1": "1 C at 1.23 Å", "O2 and O3": "2 H at 0.97 to 0.99 Å (105 to 109° apart)", "N1": "1 H at 1.03 Å, 1 N at 1.36 Å and 1 C at 1.36 Å (N–N–C 118°)", "N2": "2 C at 1.33 and 1.34 Å (118° apart)", "N3": "1 C at 1.29 Å and 1 N at 1.36 Å (C–N–N 116°)", "Cl": "1 C at 1.74 Å"}, "lowest_mixture_of_other_formulas": [{"formula": "C", "share_of_atoms": 0.368}, {"formula": "(NH4)2CO3·H2O", "space_group": "Pnma", "share_of_atoms": 0.25, "formation_energy_eV_per_atom": -0.855, "structure_is_from": "OQMD"}, {"formula": "NH3·H2O", "space_group": "Pbca", "share_of_atoms": 0.206, "formation_energy_eV_per_atom": -0.675}, {"formula": "NH4Cl", "space_group": "P-43m", "share_of_atoms": 0.176, "formation_energy_eV_per_atom": -0.706, "structure_is_from": "the Materials Project"}], "energy_above_that_mixture_meV_per_atom": 251}, "structure": {"cell": {"a": 7.581, "b": 9.075, "c": 9.463, "alpha": 90.71, "beta": 75.14, "gamma": 81.59}, "sites": [["C", "2i", 0.0377, 0.2689, 0.3581], ["C", "2i", 0.0528, 0.3473, 0.2305], ["C", "2i", 0.0978, 0.6847, 0.499], ["C", "2i", 0.1563, 0.1343, 0.3515], ["C", "2i", 0.1856, 0.2891, 0.1048], ["C", "2i", 0.1792, 0.805, 0.0307], ["C", "2i", 0.2068, 0.8865, 0.906], ["C", "2i", 0.2586, 0.6557, 0.0225], ["C", "2i", 0.3003, 0.1567, 0.1106], ["C", "2i", 0.3173, 0.8192, 0.7743], ["C", "2i", 0.3717, 0.5905, 0.8915], ["C", "2i", 0.408, 0.6717, 0.7646], ["C", "2i", 0.4558, 0.39, 0.368], ["H", "2i", 0.0359, 0.5483, 0.7728], ["H", "2i", 0.0984, 0.8575, 0.1352], ["H", "2i", 0.1437, 0.0685, 0.4475], ["H", "2i", 0.1239, 0.2656, 0.6791], ["H", "2i", 0.1459, 1.0025, 0.9098], ["H", "2i", 0.2005, 0.3445, 0.0026], ["H", "2i", 0.2135, 0.4889, 0.5819], ["H", "2i", 0.2357, 0.593, 0.1206], ["H", "2i", 0.3144, 0.2701, 0.7198], ["H", "2i", 0.4083, 0.1121, 0.0143], ["H", "2i", 0.3903, 0.7345, 0.2728], ["H", "2i", 0.4376, 0.4754, 0.8845], ["H", "2i", 0.4205, 0.897, 0.2387], ["H", "2i", 0.4393, 0.3245, 0.4651], ["O", "2i", 0.0989, 0.7573, 0.3893], ["O", "2i", 0.2042, 0.3313, 0.7014], ["O", "2i", 0.4868, 0.7942, 0.2353], ["N", "2i", 0.2217, 0.5588, 0.4959], ["N", "2i", 0.2855, 0.0793, 0.2314], ["N", "2i", 0.3509, 0.5151, 0.3679], ["Cl", "2i", 0.3451, 0.9248, 0.6208]], "relaxed_in": "r²SCAN+rVV10", "before_relaxation": {"source": "a measured one from the Crystallography Open Database", "space_group": "P-1", "cell": {"a": 7.797, "b": 9.492, "c": 9.707, "alpha": 89.51, "beta": 74.12, "gamma": 79.24}, "sites": [["C", "2i", 0.0355, 0.2701, 0.3574], ["C", "2i", 0.0525, 0.3467, 0.2335], ["C", "2i", 0.099, 0.6822, 0.5004], ["C", "2i", 0.1501, 0.1376, 0.3494], ["C", "2i", 0.1826, 0.2888, 0.11], ["C", "2i", 0.1826, 0.8002, 0.0218], ["C", "2i", 0.2109, 0.8791, 0.9006], ["C", "2i", 0.2626, 0.6567, 0.0145], ["C", "2i", 0.2915, 0.158, 0.1138], ["C", "2i", 0.3237, 0.8143, 0.772], ["C", "2i", 0.3771, 0.5932, 0.8866], ["C", "2i", 0.4134, 0.6719, 0.7623], ["C", "2i", 0.4504, 0.3913, 0.3697], ["H", "2i", 0.024, 0.568, 0.767], ["H", "2i", 0.106, 0.85, 0.11], ["H", "2i", 0.136, 0.082, 0.43], ["H", "2i", 0.141, 0.281, 0.685], ["H", "2i", 0.166, 0.978, 0.9], ["H", "2i", 0.196, 0.334, 0.019], ["H", "2i", 0.217, 0.5, 0.567], ["H", "2i", 0.248, 0.596, 0.1], ["H", "2i", 0.292, 0.289, 0.716], ["H", "2i", 0.381, 0.116, 0.036], ["H", "2i", 0.4, 0.754, 0.269], ["H", "2i", 0.429, 0.501, 0.877], ["H", "2i", 0.431, 0.873, 0.235], ["H", "2i", 0.437, 0.341, 0.455], ["O", "2i", 0.0981, 0.7525, 0.3939], ["O", "2i", 0.2051, 0.3296, 0.7015], ["O", "2i", 0.481, 0.7946, 0.2393], ["N", "2i", 0.2198, 0.559, 0.4969], ["N", "2i", 0.277, 0.0813, 0.2307], ["N", "2i", 0.3478, 0.5124, 0.3686], ["Cl", "2i", 0.3526, 0.9177, 0.6215]]}}, "measured": ["Measured at an unlisted temperature: a = 7.797 Å, b = 9.492 Å, c = 9.707 Å, α = 89.51°, β = 74.12° and γ = 79.24° (Acta Crystallographica C, 1999; COD 2008084). The relaxed volume is 8.3% smaller. In the measured cell, the relaxed fractional coordinates put every atom but H within 0.10 Å of its measured place, and every H within 0.26 Å. A measured place of H is often rough, above all where it was found with X-rays, which hardly see H and put it too near the atom that it is bonded to."], "notes_on_the_results": {"notes": ["DFT reaches this structure both by itself and after a learned potential has taken the relaxation's first steps. No distortion of lower symmetry was looked for, except any that an order of spins or orbitals brings, so the crystal may be unstable against one.", "Its volume ends 8% smaller than in the measured structure from which it began. The calculation leaves out thermal and zero-point expansion.", "The strongest bonds, judged by their lengths, form separate C₁₃H₁₀ON₃Cl and H₂O groups, and the shortest contact between those is H–O at 1.69 Å. That joins two of one kind of part, and not parts of different kinds. Between atoms other than H it is O–O at 2.66 Å.", "No moments survive from a start with parallel spins.", "The band gap is indirect, from a point near k = (0.35, 0.08, −0.24) to the zone-boundary point k = (0, 0.5, −0.5). The least direct gap lies at a point near k = (−0.29, 0.17, 0.21). Here k is in the reciprocal axes of the conventional cell."]}, "run_times": {"relaxation_and_ground_state": ["The learned potential PET-MAD, first guess at the structure, which DFT may not use (68 atoms): 35 s on 4 vCPUs (Intel Xeon).", "r²SCAN+rVV10 single point, 2 runs (68 atoms, 18 k-points, spin-polarised): 22 to 65 s each on 16 vCPUs (Intel Xeon).", "r²SCAN+rVV10 relaxation, 5 runs (68 atoms): from 12 s (18 k-points, 2 steps) to 83 s (18 k-points, 15 steps) on 16 vCPUs (Intel Xeon), summing to 3.0 min.", "r²SCAN+rVV10 single point with band energies, 3 runs (68 atoms, 18 k-points): from 21 s (bands at 30 k-points) to 42 s (bands at 78 k-points) on 16 vCPUs (Intel Xeon), summing to 86 s.", "Together these used 97 vCPU-minutes."]}}